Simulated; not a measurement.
{"formula": "Ba3Ga3N5", "space_group": "C2/c", "property": "infrared spectrum", "method": {"name": "r²SCAN, from the harmonic vibrations at Γ and the Born charges", "program": "dft", "known_error": "In our tests of r²SCAN on 200 measured infrared and Raman lines of 41 crystals, half of the frequencies were within 1.6% and nine in ten within 7%, soft ones worst, but no intensity was compared with a measurement."}, "notes": ["By symmetry, the optical modes are 32Ag + 34Bg, seen in Raman spectra alone; and 31Au + 32Bu, seen in infrared spectra alone.", "The lines are at their harmonic, transverse frequencies. Stability away from Γ wasn't calculated. Only some are described one by one, mostly the strongest. Intensities are areas, averaged over directions and for a mole of the formula as it's written. A relative one has the largest as 100, and is null where symmetry forbids the line. Brackets give the direction of the field that is absorbed. Only the main shares of the kinetic energy are given. A line with no motion named may still stretch bonds.", "The remaining notes are on the crystal's structure and ground state.", "The gap in r²SCAN is typically 20 to 30% too narrow, by our tests."], "caution": "The crystal's structure or ground state is in some doubt; see the notes after the results.", "values": {"infrared_active_lines": 63, "strongest_line_cm-1": 428, "its_intensity_km_per_mol": 2737, "total_intensity_km_per_mol": 10882, "highest_polar_longitudinal_frequency_cm-1": 682, "lines": [{"frequency_cm-1": 28, "symmetry": "Bu (⊥ b)", "relative_intensity": 0, "raman_active": false, "kinetic_energy": "Ba 98%"}, {"frequency_cm-1": 144, "symmetry": "Bu (⊥ b)", "relative_intensity": 14, "raman_active": false, "kinetic_energy": "Ga 41%, Ba 35%, N 24%"}, {"frequency_cm-1": 400, "symmetry": "Bu (⊥ b)", "relative_intensity": 22, "raman_active": false, "kinetic_energy": "N 85%", "motion": "stretches Ga–N"}, {"frequency_cm-1": 404, "symmetry": "Au (∥ b)", "relative_intensity": 16, "raman_active": false, "kinetic_energy": "N 84%, Ga 16%", "motion": "stretches Ga–N"}, {"frequency_cm-1": 421, "symmetry": "Bu (⊥ b)", "relative_intensity": 47, "raman_active": false, "kinetic_energy": "N 82%, Ga 17%", "motion": "stretches Ga–N"}, {"frequency_cm-1": 428, "symmetry": "Au (∥ b)", "relative_intensity": 100, "raman_active": false, "kinetic_energy": "N 82%, Ga 18%", "motion": "stretches Ga–N"}, {"frequency_cm-1": 436, "symmetry": "Bu (⊥ b)", "relative_intensity": 16, "raman_active": false, "kinetic_energy": "N 81%, Ga 19%", "motion": "stretches Ga–N"}, {"frequency_cm-1": 479, "symmetry": "Bu (⊥ b)", "relative_intensity": 18, "raman_active": false, "kinetic_energy": "N 88%", "motion": "stretches Ga–N"}, {"frequency_cm-1": 490, "symmetry": "Bu (⊥ b)", "relative_intensity": 35, "raman_active": false, "kinetic_energy": "N 89%", "motion": "stretches Ga–N"}, {"frequency_cm-1": 655, "symmetry": "Ag", "relative_intensity": null, "raman_active": true, "kinetic_energy": "N 93%", "motion": "stretches Ga–N"}], "all_absorbing_lines_cm-1": [28, 43, 61, 61, 71, 71, 75, 82, 83, 85, 95, 99, 102, 109, 112, 114, 114, 129, 133, 144, 146, 149, 160, 164, 168, 173, 180, 187, 188, 234, 238, 243, 244, 262, 269, 291, 295, 326, 327, 373, 381, 400, 404, 421, 428, 436, 441, 450, 474, 479, 488, 490, 509, 511, 519, 524, 542, 567, 581, 615, 626, 653, 653], "their_relative_intensities": [0, 4, 0, 0, 0, 0, 0, 0, 0, 2, 0, 0, 3, 2, 1, 1, 4, 0, 9, 14, 0, 0, 0, 5, 0, 1, 0, 0, 4, 1, 0, 1, 0, 3, 0, 0, 2, 11, 3, 10, 4, 22, 16, 47, 100, 16, 7, 11, 2, 18, 0, 35, 0, 4, 0, 6, 4, 2, 1, 4, 2, 13, 3]}, "structure": {"cell": {"a": 16.783, "b": 8.334, "c": 11.65, "beta": 109.8}, "sites": [["Ba", "4e", 0, 0.1554, 0.25], ["Ba", "4e", 0, 0.6617, 0.25], ["Ba", "8f", 0.189, 0.4098, 0.3842], ["Ba", "8f", 0.206, 0.1248, 0.8374], ["Ga", "8f", 0.0793, 0.0675, 0.9983], ["Ga", "8f", 0.0796, 0.4356, 0.0568], ["Ga", "8f", 0.0977, 0.2449, 0.5496], ["N", "8f", 0.0302, 0.3987, 0.421], ["N", "8f", 0.0446, 0.0743, 0.617], ["N", "8f", 0.137, 0.2682, 0.0032], ["N", "8f", 0.1514, 0.1032, 0.4612], ["N", "8f", 0.1564, 0.4078, 0.6734]], "relaxed_in": "r²SCAN", "starting_structure": "a measured one from the Crystallography Open Database"}, "ground_state": {"method": "r²SCAN", "program": "dft", "energy_above_hull_meV_per_atom": 8, "magnetic_order": "none"}, "notes_on_the_results": {"notes": ["The Born charges, as means over directions and each element's atoms, are 2.80 for Ba, 2.21 for Ga and −3.01 for N.", "The remaining notes are on the crystal's structure and ground state.", "Learned potentials relaxed some other structures of this formula and put them higher, and DFT didn't calculate them, so one may still be lower."]}, "run_times": {"this_property": ["r²SCAN DFPT Γ-point phonons, permittivity and Born charges with their ground state (44 atoms, 30 k-points, 240-point k-mesh for the field's response in a reduced basis): 1.9 h on 32 vCPUs (Intel Xeon)."]}}